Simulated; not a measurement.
{"series": "on amorphous Ta₂O₅ with 4.7 OH per nm²: TaL₅ binds at O–H and loses L as HL", "what_changes": "the ligand L", "about": "These values are gathered from the members' own records, and the series may have further members that aren't given here. A pair of members is compared in the methods that have both. The methods disagree on it if two put it in opposite orders, each by more than any stated margin, and it's otherwise too close to tell if one is within that margin. Signs are counted likewise. A percentage is null where the mean size is within the margin. Agreement between methods doesn't show that they're right.", "quantities": [{"quantity": "the adsorption energy, in eV", "methods_and_checks": ["Plane-wave PAW DFT on slabs in the DFT code, with no zero-point terms. A learned potential proposed the structures, r²SCAN+rVV10 converged them, and any other method is a single point on those. This sort of step missed our check against measurements. Against 4 measured apparent activation energies, of silanes with silica's OH and of water with Al–CH₃, with zero-point terms added, r²SCAN+rVV10 was off by 0.27 eV on average (31% of their mean size), and too low in 2. On the same structures the error was 0.26 eV (30%) in HSE06-D3(BJ), 0.28 eV (33%) in rev-vdW-DF2, 0.48 eV (56%) in RPBE. Of 5 differences over 0.3 eV between those cases, r²SCAN+rVV10 had the right sign in 3, and was off by 0.45 eV (55%) on average. One reference was measured in supercritical CO₂, and one is our slope through two measured rates. No barrier of a metal precursor, or on a nitride, was checked. As a rough test of energies, one molecule's ligand exchanges in r²SCAN+rVV10 released this share of a whole cycle's measured heat, which includes the film's condensation: 72% for Al₂O₃. RPBE has no dispersion term, so can put a state that dispersion binds, as it does a large adsorbed molecule, far too high. The methods' agreement is therefore also counted without it."], "members": [{"member": "Cl", "note": "Its own record lists a doubt. In its adsorbed state a bond of the surface's own has already changed. It lies at whichever site of one amorphous patch its own search chose, so a difference from another member can be that of their sites.", "r²SCAN+rVV10": -2.54, "HSE06-D3(BJ)": -2.77, "rev-vdW-DF2": -2.26, "RPBE": -1.17, "ωB97M-V": -2.61}, {"member": "NMe₂", "note": "It lies at whichever site of one amorphous patch its own search chose, so a difference from another member can be that of their sites.", "r²SCAN+rVV10": -1.31, "HSE06-D3(BJ)": -1.5, "rev-vdW-DF2": -1.09, "RPBE": 0.72, "ωB97M-V": -1.3}], "agreement": {"margin": 0.03, "all methods but RPBE": {"on_each_member's_sign": {"agree": 2, "disagree": 0}, "on_each_pair's_order": {"agree": 1, "disagree": 0}}, "all methods": {"on_each_member's_sign": {"agree": 1, "disagree": 1}, "on_each_pair's_order": {"agree": 1, "disagree": 0}}, "HSE06-D3(BJ) against r²SCAN+rVV10": {"on_each_member's_sign": {"agree": 2, "disagree": 0}, "on_each_pair's_order": {"agree": 1, "disagree": 0}, "mean_difference": -0.21, "mean_absolute_difference_as_percent_of_the_mean_size": 10.9, "mean_absolute_difference_in_changes_between_members_as_percent_of_their_mean_size": 3.3}, "rev-vdW-DF2 against r²SCAN+rVV10": {"on_each_member's_sign": {"agree": 2, "disagree": 0}, "on_each_pair's_order": {"agree": 1, "disagree": 0}, "mean_difference": 0.25, "mean_absolute_difference_as_percent_of_the_mean_size": 13.0, "mean_absolute_difference_in_changes_between_members_as_percent_of_their_mean_size": 4.9}, "ωB97M-V against r²SCAN+rVV10": {"on_each_member's_sign": {"agree": 2, "disagree": 0}, "on_each_pair's_order": {"agree": 1, "disagree": 0}, "mean_difference": -0.03, "mean_absolute_difference_as_percent_of_the_mean_size": 2.1, "mean_absolute_difference_in_changes_between_members_as_percent_of_their_mean_size": 6.5}, "RPBE against r²SCAN+rVV10": {"on_each_member's_sign": {"agree": 1, "disagree": 1}, "on_each_pair's_order": {"agree": 1, "disagree": 0}, "mean_difference": 1.7, "mean_absolute_difference_as_percent_of_the_mean_size": 88.3, "mean_absolute_difference_in_changes_between_members_as_percent_of_their_mean_size": 53.7}}}, {"quantity": "the reaction energy, in eV", "methods_and_checks": ["Plane-wave PAW DFT on slabs in the DFT code, with no zero-point terms. A learned potential proposed the structures, r²SCAN+rVV10 converged them, and any other method is a single point on those. This sort of step missed our check against measurements. Against 4 measured apparent activation energies, of silanes with silica's OH and of water with Al–CH₃, with zero-point terms added, r²SCAN+rVV10 was off by 0.27 eV on average (31% of their mean size), and too low in 2. On the same structures the error was 0.26 eV (30%) in HSE06-D3(BJ), 0.28 eV (33%) in rev-vdW-DF2, 0.48 eV (56%) in RPBE. Of 5 differences over 0.3 eV between those cases, r²SCAN+rVV10 had the right sign in 3, and was off by 0.45 eV (55%) on average. One reference was measured in supercritical CO₂, and one is our slope through two measured rates. No barrier of a metal precursor, or on a nitride, was checked. As a rough test of energies, one molecule's ligand exchanges in r²SCAN+rVV10 released this share of a whole cycle's measured heat, which includes the film's condensation: 72% for Al₂O₃. RPBE has no dispersion term, so can put a state that dispersion binds, as it does a large adsorbed molecule, far too high. The methods' agreement is therefore also counted without it."], "members": [{"member": "Cl", "note": "Its own record lists a doubt. It lies at whichever site of one amorphous patch its own search chose, so a difference from another member can be that of their sites.", "r²SCAN+rVV10": -1.46, "HSE06-D3(BJ)": -1.75, "rev-vdW-DF2": -1.35, "RPBE": -0.85, "ωB97M-V": -1.61}, {"member": "NMe₂", "note": "In RPBE another of its products lies lower. It lies at whichever site of one amorphous patch its own search chose, so a difference from another member can be that of their sites.", "r²SCAN+rVV10": -1.96, "HSE06-D3(BJ)": -2.16, "rev-vdW-DF2": -1.67, "RPBE": -0.03, "ωB97M-V": -2.06}], "agreement": {"margin": 0.03, "all methods but RPBE": {"on_each_member's_sign": {"agree": 2, "disagree": 0}, "on_each_pair's_order": {"agree": 1, "disagree": 0}}, "all methods": {"on_each_member's_sign": {"agree": 1, "disagree": 0, "too_close_to_tell": 1}, "on_each_pair's_order": {"agree": 0, "disagree": 1}}, "HSE06-D3(BJ) against r²SCAN+rVV10": {"on_each_member's_sign": {"agree": 2, "disagree": 0}, "on_each_pair's_order": {"agree": 1, "disagree": 0}, "mean_difference": -0.245, "mean_absolute_difference_as_percent_of_the_mean_size": 14.3, "mean_absolute_difference_in_changes_between_members_as_percent_of_their_mean_size": 18.0}, "rev-vdW-DF2 against r²SCAN+rVV10": {"on_each_member's_sign": {"agree": 2, "disagree": 0}, "on_each_pair's_order": {"agree": 1, "disagree": 0}, "mean_difference": 0.2, "mean_absolute_difference_as_percent_of_the_mean_size": 11.7, "mean_absolute_difference_in_changes_between_members_as_percent_of_their_mean_size": 36.0}, "ωB97M-V against r²SCAN+rVV10": {"on_each_member's_sign": {"agree": 2, "disagree": 0}, "on_each_pair's_order": {"agree": 1, "disagree": 0}, "mean_difference": -0.125, "mean_absolute_difference_as_percent_of_the_mean_size": 7.3, "mean_absolute_difference_in_changes_between_members_as_percent_of_their_mean_size": 10.0}, "RPBE against r²SCAN+rVV10": {"on_each_member's_sign": {"agree": 1, "disagree": 0, "too_close_to_tell": 1}, "on_each_pair's_order": {"agree": 0, "disagree": 1}, "mean_difference": 1.27, "mean_absolute_difference_as_percent_of_the_mean_size": 74.3, "mean_absolute_difference_in_changes_between_members_as_percent_of_their_mean_size": 264.0}}}]}